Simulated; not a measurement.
{"formula": "BaSr2O3", "space_group": "P-3m1", "property": "Seebeck coefficient against doping and temperature", "of": {"carriers": "electrons"}, "method": {"name": "Boltzmann equation at a constant relaxation time, on r²SCAN's bands with spin–orbit coupling", "program": "The DFT code and BoltzTraP2 26.3.1", "known_error": "In our only tests with gaps over 1 eV in r²SCAN, on three oxides and TiCoSb, whose gaps reach 2.2 eV, it fell short of all 14 measured coefficients, typically by a third. Our checks add no k-points between the lines that a note describes, so a value can occasionally be off by several times what they show, above all where many bands cross near an edge, as in a supercell."}, "notes": ["Each mass is that of one parabolic band with as many electrons and the same conductivity or Seebeck coefficient.", "The values without an axis are for grains of all orientations side by side.", "While one sign of carrier conducts, the coefficient depends on how the relaxation time changes with energy, and not on its length. The second set of values has scattering in proportion to the density of states, which in doped crystals missed measurements by more, nearly always falling short, and sometimes had the wrong sign.", "The highest power factor is sought among the dopings of 10¹⁷ to 10²¹ per cm³ that give the coefficient the carriers' own sign, and leave the Fermi level within 0.5 eV of the gap.", "Doping only moves the Fermi level in the static crystal's bands, which is crude at 10²¹ per cm³. Phonon drag and polarons are left out, and whether the crystal can be so doped or so heated isn't calculated.", "The remaining notes are on the crystal's structure and ground state.", "The gap in r²SCAN is typically 20 to 30% too narrow, by our tests."], "structure": {"cell": {"a": 3.731, "c": 9.195}, "sites": [["Ba", "1a", 0, 0, 0], ["Sr", "2d", "1/3", "2/3", 0.3404], ["O", "1b", 0, 0, 0.5], ["O", "2d", "1/3", "2/3", 0.8189]], "relaxed_in": "r²SCAN", "starting_structure": "a calculated one from the Open Quantum Materials Database"}, "values": {"net_doping_per_cm3": [1e+18, 1e+19, 1e+20, 1e+21], "seebeck_coefficient_microvolt_per_K": {"300 K": [-526, -329, -148, -38], "600 K": [-616, -418, -226, -74], "900 K": [-668, -470, -275, -105]}, "seebeck_coefficient_with_scattering_by_density_of_states_microvolt_per_K": {"300 K": [-481, -285, -112, -20], "600 K": [-569, -371, -183, -43], "900 K": [-620, -422, -228, -69]}, "seebeck_coefficient_by_axis_microvolt_per_K": {"a": {"300 K": [-526, -330, -149, -41], "600 K": [-618, -421, -229, -80], "900 K": [-673, -475, -281, -114]}, "c": {"300 K": [-524, -327, -146, -31], "600 K": [-609, -412, -219, -56], "900 K": [-653, -455, -259, -77]}}, "conductivity_over_relaxation_time_1e18_per_ohm_m_s": {"300 K": [0.05, 0.5, 5.0, 46], "600 K": [0.049, 0.49, 4.9, 45], "900 K": [0.048, 0.48, 4.7, 44]}, "conductivity_over_relaxation_time_by_axis_1e18_per_ohm_m_s": {"a": {"300 K": [0.054, 0.54, 5.4, 52], "600 K": [0.054, 0.53, 5.3, 52], "900 K": [0.053, 0.53, 5.3, 51]}, "c": {"300 K": [0.043, 0.42, 4.2, 34], "600 K": [0.04, 0.4, 4.0, 32], "900 K": [0.037, 0.37, 3.6, 29]}}, "fermi_level_above_the_conduction_band_bottom_eV": {"300 K": [-0.09, -0.03, 0.05, 0.27], "600 K": [-0.24, -0.12, 0.01, 0.26], "900 K": [-0.41, -0.23, -0.04, 0.24]}, "conductivity_mass_in_electron_masses": {"300 K": [0.56, 0.56, 0.57, 0.61], "600 K": [0.57, 0.57, 0.58, 0.63], "900 K": [0.59, 0.59, 0.6, 0.65]}, "seebeck_mass_in_electron_masses": {"300 K": [1.3, 1.3, 1.3, 1.3], "600 K": [1.3, 1.3, 1.3, 1.3], "900 K": [1.3, 1.3, 1.3, 1.3]}, "highest_power_factor_over_relaxation_time_1e10_W_per_m_K2_s": {"300 K": 11, "600 K": 30, "900 K": 52}, "doping_at_that_power_factor_per_cm3": {"300 K": 1e+20, "600 K": 3e+20, "900 K": 5e+20}, "seebeck_coefficient_at_that_power_factor_microvolt_per_K": {"300 K": -128, "600 K": -136, "900 K": -145}, "gap_of_these_bands_eV": 3.14}, "ground_state": {"method": "r²SCAN", "program": "dft", "energy_above_hull_meV_per_atom": 20, "magnetic_order": "none"}, "notes_on_the_results": {"notes": ["The bands have a gap of 3.14 eV, against a gap of 3.18 eV without spin–orbit coupling.", "Within 0.3 eV of their bottom, the conduction bands have minima at M (3 valleys). Valleys with a barrier of under 15 meV between them count as one. Where two bands cross, the interpolation can make the crossing look like a valley.", "The sums count the calculated bands' states within 1.2 eV of the band edges, with BoltzTraP2's limit on the Fermi function's argument (fd._FD_XMAX) set to 60. For the second set, our script finds the mean squared velocity at each energy in bins of 0.005 meV, on up to eight randomly shifted k-meshes.", "BoltzTraP2 interpolated the bands from 552 k-points that symmetry leaves distinct, and misses further points near the edges by about 1 meV. The crystal's lattice planes lie up to 9.2 Å apart, so each k-point near a band edge was put on a line of 16 across the zone, at right angles to those planes. As a check, the sums were repeated with lines of half as many, and with a Fourier series that is smoother from one line to the next, each time with other random shifts. That changes the given tables of Seebeck coefficients and conductivities by 1% or less, with a coefficient's size taken as at least 86 μV/K and at most 500."]}, "run_times": {"this_property": ["r²SCAN+SOC single point with band energies, 2 runs (6 atoms, 72 k-points): 8 s (bands at 50 k-points) and 12 s (bands at 125 k-points) on 16 vCPUs (AMD EPYC).", "r²SCAN+SOC single point with band energies, 3 runs (6 atoms, 72 k-points): from 17 s (bands at 34 k-points) to 87 s (bands at 187 k-points) on 4 vCPUs, summing to 2.2 min.", "BoltzTraP2, band interpolation and Boltzmann transport, 3 runs (6 atoms, 9 bands): from 18 s (332 irreducible k-points) to 25 s (552 irreducible k-points) on 4 vCPUs (AMD EPYC), summing to 67 s.", "BoltzTraP2, band interpolation and search for valleys (6 atoms, 9 bands, 185 irreducible k-points): 3 s on 4 vCPUs (AMD EPYC).", "Together these used 19 vCPU-minutes."]}}